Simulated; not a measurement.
{"series": "Core levels of the products of the adsorption of the compounds MCl3 on bare Co(0001)", "what_changes": "the central atom M", "about": "These values are gathered from the members' own records, and the series may have further members that aren't given here. A pair of members is compared in the methods that have both. The methods disagree on it if two put it in opposite orders, each by more than any stated margin, and it's otherwise too close to tell if one is within that margin. Signs are counted likewise. A percentage is null where the mean size is within the margin. Agreement between methods doesn't show that they're right.", "quantities": [{"quantity": "shift of the named atom's line from the free molecule's, in eV", "methods_and_checks": ["Plane-wave PAW DFT in VASP 6.6.1, as the difference of total energies with and without a core hole, corrected on a surface for the hole's periodic images. Each functional takes the same structure, which r²SCAN+rVV10 in our DFT code relaxed, mostly from a learned potential's proposal. Each element's binding energies are tied to one measured line, so the functionals' agreement on their size shows little, and it's their changes between members that test them. The runs have a frozen core, and on our test molecules r²SCAN's 2p shifts of Al, Si, P and S were on average 6 to 7% larger than all-electron PySCF's, by up to 0.6 eV, and some metals' were off by as large a share or more. A small shift whose initial- and final-state parts nearly cancel can be off by a larger one. A member with unlike atoms of an element gives the sort that its note names. Unless the quantity names an element, that atom can be of another element from one member to the next, as the one that binds comes first. Outside metals each face has its own zero, its vacuum level, so a change of binding energy between faces includes that of their potentials, and spectra wouldn't show it as it stands. Members can differ in their site and coverage, and their own records have the known errors."], "members": [{"member": "BCl3", "note": "1s of B in BCl, bonded to Cl, and to 3 Co of the surface; counted from free BCl3's B bonded to 3 Cl; its sort is unchecked against measurements", "r²SCAN": -5.9, "RPBE": -5.84, "PBEsol": -5.5}, {"member": "AlCl3", "note": "2p3/2 of Al in AlCl, bonded to Cl, and to 3 Co of the surface; counted from free AlCl3's Al bonded to 3 Cl; its sort is unchecked against measurements", "r²SCAN": -4.56, "RPBE": -4.6, "PBEsol": -4.28}, {"member": "PCl3", "note": "2p3/2 of P, bonded to 3 Co of the surface; counted from free PCl3's P bonded to 3 Cl; its sort is unchecked against measurements", "r²SCAN": -7.02, "RPBE": -6.84, "PBEsol": -6.44}, {"member": "InCl3", "note": "3d5/2 of In, bonded to 3 Co of the surface; counted from free InCl3's In bonded to 3 Cl; its sort is unchecked against measurements", "r²SCAN": -4.39, "RPBE": -4.37, "PBEsol": -4.16}], "agreement": {"margin": 0.1, "all methods": {"on_each_member's_sign": {"agree": 4, "disagree": 0}, "on_each_pair's_order": {"agree": 6, "disagree": 0}}, "RPBE against r²SCAN": {"on_each_member's_sign": {"agree": 4, "disagree": 0}, "on_each_pair's_order": {"agree": 6, "disagree": 0}, "mean_difference": 0.055, "mean_absolute_difference_as_percent_of_the_mean_size": 1.4, "mean_absolute_difference_in_changes_between_members_as_percent_of_their_mean_size": 7.6}, "PBEsol against r²SCAN": {"on_each_member's_sign": {"agree": 4, "disagree": 0}, "on_each_pair's_order": {"agree": 6, "disagree": 0}, "mean_difference": 0.372, "mean_absolute_difference_as_percent_of_the_mean_size": 6.8, "mean_absolute_difference_in_changes_between_members_as_percent_of_their_mean_size": 12.7}}}, {"quantity": "Cl 2p3/2 binding energy from the Fermi level, in eV", "methods_and_checks": ["Plane-wave PAW DFT in VASP 6.6.1, as the difference of total energies with and without a core hole, corrected on a surface for the hole's periodic images. Each functional takes the same structure, which r²SCAN+rVV10 in our DFT code relaxed, mostly from a learned potential's proposal. Each element's binding energies are tied to one measured line, so the functionals' agreement on their size shows little, and it's their changes between members that test them. The runs have a frozen core, and on our test molecules r²SCAN's 2p shifts of Al, Si, P and S were on average 6 to 7% larger than all-electron PySCF's, by up to 0.6 eV, and some metals' were off by as large a share or more. A small shift whose initial- and final-state parts nearly cancel can be off by a larger one. A member with unlike atoms of an element gives the sort that its note names. Unless the quantity names an element, that atom can be of another element from one member to the next, as the one that binds comes first. Outside metals each face has its own zero, its vacuum level, so a change of binding energy between faces includes that of their potentials, and spectra wouldn't show it as it stands. Members can differ in their site and coverage, and their own records have the known errors."], "members": [{"member": "BCl3", "note": "2p3/2 of Cl, bonded to 3 Co of the surface; its sort is unchecked against measurements", "r²SCAN": 198.65, "RPBE": 198.67, "PBEsol": 198.7}, {"member": "AlCl3", "note": "2p3/2 of Cl, bonded to 3 Co of the surface; its sort is unchecked against measurements", "r²SCAN": 198.66, "RPBE": 198.67, "PBEsol": 198.7}, {"member": "PCl3", "note": "2p3/2 of Cl, bonded to 3 Co of the surface; its sort is unchecked against measurements", "r²SCAN": 198.58, "RPBE": 198.6, "PBEsol": 198.64}, {"member": "GaCl3", "note": "2p3/2 of Cl, bonded to 3 Co of the surface; its sort is unchecked against measurements", "r²SCAN": 198.67, "RPBE": 198.71, "PBEsol": 198.73}, {"member": "InCl3", "note": "2p3/2 of Cl, bonded to 3 Co of the surface; its sort is unchecked against measurements", "r²SCAN": 198.72, "RPBE": 198.77, "PBEsol": 198.79}], "agreement": {"margin": 0.1, "all methods": {"on_each_member's_sign": {"agree": 5, "disagree": 0}, "on_each_pair's_order": {"agree": 1, "disagree": 0, "too_close_to_tell": 9}}, "RPBE against r²SCAN": {"on_each_member's_sign": {"agree": 5, "disagree": 0}, "on_each_pair's_order": {"agree": 1, "disagree": 0, "too_close_to_tell": 9}, "mean_difference": 0.028, "mean_absolute_difference_as_percent_of_the_mean_size": 0.0, "mean_absolute_difference_in_changes_between_members_as_percent_of_their_mean_size": null}, "PBEsol against r²SCAN": {"on_each_member's_sign": {"agree": 5, "disagree": 0}, "on_each_pair's_order": {"agree": 1, "disagree": 0, "too_close_to_tell": 9}, "mean_difference": 0.056, "mean_absolute_difference_as_percent_of_the_mean_size": 0.0, "mean_absolute_difference_in_changes_between_members_as_percent_of_their_mean_size": null}}}, {"quantity": "shift from the substrate's own line, of a surface atom that the species has changed, in eV", "methods_and_checks": ["Plane-wave PAW DFT in VASP 6.6.1, as the difference of total energies with and without a core hole, corrected on a surface for the hole's periodic images. Each functional takes the same structure, which r²SCAN+rVV10 in our DFT code relaxed, mostly from a learned potential's proposal. Each element's binding energies are tied to one measured line, so the functionals' agreement on their size shows little, and it's their changes between members that test them. The runs have a frozen core, and on our test molecules r²SCAN's 2p shifts of Al, Si, P and S were on average 6 to 7% larger than all-electron PySCF's, by up to 0.6 eV, and some metals' were off by as large a share or more. A small shift whose initial- and final-state parts nearly cancel can be off by a larger one. A member with unlike atoms of an element gives the sort that its note names. Unless the quantity names an element, that atom can be of another element from one member to the next, as the one that binds comes first. Outside metals each face has its own zero, its vacuum level, so a change of binding energy between faces includes that of their potentials, and spectra wouldn't show it as it stands. Members can differ in their site and coverage, and their own records have the known errors."], "members": [{"member": "BCl3", "note": "2p3/2 of surface Co bonded to 9 Co, and to B of the species; its own record has a doubt; its sort is unchecked against measurements", "r²SCAN": -0.02, "RPBE": -0.1, "PBEsol": -0.13}, {"member": "AlCl3", "note": "2p3/2 of surface Co bonded to 9 Co, and to Cl of the species; its own record has a doubt; its sort is unchecked against measurements", "r²SCAN": -0.09, "RPBE": -0.17, "PBEsol": -0.18}, {"member": "PCl3", "note": "2p3/2 of surface Co bonded to 9 Co, and to P of the species; its own record has a doubt; its sort is unchecked against measurements", "r²SCAN": -0.07, "RPBE": -0.06, "PBEsol": -0.08}, {"member": "GaCl3", "note": "2p3/2 of surface Co bonded to 9 Co, and to Cl of the species; its own record has a doubt; its sort is unchecked against measurements", "r²SCAN": -0.15, "RPBE": -0.24, "PBEsol": -0.25}, {"member": "InCl3", "note": "2p3/2 of surface Co bonded to 9 Co, and to Cl of the species; its own record has a doubt; its sort is unchecked against measurements", "r²SCAN": -0.13, "RPBE": -0.22, "PBEsol": -0.22}], "agreement": {"margin": 0.1, "all methods": {"on_each_member's_sign": {"agree": 2, "disagree": 0, "too_close_to_tell": 3}, "on_each_pair's_order": {"agree": 1, "disagree": 0, "too_close_to_tell": 9}}, "RPBE against r²SCAN": {"on_each_member's_sign": {"agree": 2, "disagree": 0, "too_close_to_tell": 3}, "on_each_pair's_order": {"agree": 2, "disagree": 0, "too_close_to_tell": 8}, "mean_difference": -0.066, "mean_absolute_difference_as_percent_of_the_mean_size": null, "mean_absolute_difference_in_changes_between_members_as_percent_of_their_mean_size": null}, "PBEsol against r²SCAN": {"on_each_member's_sign": {"agree": 2, "disagree": 0, "too_close_to_tell": 3}, "on_each_pair's_order": {"agree": 1, "disagree": 0, "too_close_to_tell": 9}, "mean_difference": -0.08, "mean_absolute_difference_as_percent_of_the_mean_size": null, "mean_absolute_difference_in_changes_between_members_as_percent_of_their_mean_size": null}}}]}